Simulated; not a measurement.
{"formula": "Ta3Nb2V", "space_group": "C2/m", "property": "Bader charges", "method": {"name": "r²SCAN, with Bader's analysis of the density", "program": "our DFT code", "known_error": "In our tests on over 100 crystals, our DFT code's and VASP's mean charges of an element differed by 0.01 e in the median, and by about 0.3 e at most, in perchlorates, where our DFT code's match a calculation with all the electrons."}, "notes": ["A Bader charge is not an oxidation state: in a salt it's usually smaller, and in an alloy it also counts how the atoms share the space.", "Our own script averages the atoms' charges, and gives any maximum of the density on a bond between two like atoms of a non-metal or metalloid to those atoms.", "Electrons between the atoms, as in an electride, count as an atom's unless the density has a maximum there.", "The values leave out spin–orbit coupling.", "The remaining notes are on the crystal's structure and ground state.", "r²SCAN can give a metal moments that are too large, or that the real one lacks, and can choose the wrong order."], "values": {"mean_charges_e": {"Ta": -0.09, "Nb": 0.02, "V": 0.23}, "mean_basin_volumes_Å3": {"Ta": 18.5, "Nb": 17.8, "V": 13.7}}, "structure": {"cell": {"a": 16.547, "b": 3.277, "c": 9.252, "beta": 123.35}, "sites": [["Ta", "4i", 0.0842, 0, 0.2085], ["Ta", "4i", 0.2539, 0, 0.1285], ["Ta", "4i", 0.4168, 0, 0.0468], ["Nb", "4i", 0.2483, 0, 0.6235], ["Nb", "4i", 0.4202, 0, 0.5392], ["V", "4i", 0.0824, 0, 0.7101]], "relaxed_in": "r²SCAN", "starting_structure": "a calculated one from the Alexandria database"}, "ground_state": {"method": "r²SCAN", "program": "our DFT code", "energy_above_hull_meV_per_atom": 50, "magnetic_order": "antiferromagnetic"}, "run_times": {"this_property": ["Our DFT code, r²SCAN single point with Bader charges (24 atoms, 216 k-points, spin-polarised): 3.7 min on 16 vCPUs (AMD EPYC)."]}}